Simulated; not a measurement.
{"material": "amorphous Ge₂₉Sn₂₇In₂₃Zn₂₁ oxide", "family": "amorphous oxide semiconductors", "design": {"base": "Sn", "second": "In", "second_percent": 23, "third": "Ge", "third_percent": 29, "fourth": "Zn", "fourth_percent": 21}, "nominal_atomic_percent": {"Ge": 10.84, "In": 8.6, "O": 62.62, "Sn": 10.09, "Zn": 7.85}, "method": "One cell of this glass, which learned potentials quenched from the melt and DFT then relaxed. One cell's values scatter about the glass's. Springs kept the hot anions from pairing. So fast a quench leaves more disorder than a real glass has, and the composition may really crystallise or unmix. VASP then calculated the cells in r²SCAN+rVV10 at one k-point, without spin. A cell counts as relaxed if no force is over 0.15 eV/Å. A learned potential proposes how the ions follow a strain or a field, and directions in which it slides are pinned. That can leave one cell's modulus a fifth too high. The moduli are Voigt's averages, an upper bound. Neighbours are counted within 1.32 times the cation's usual distance to its three nearest anions, and their means are over the cations. The mean bond length averages each kind of bond's median. The formation energy is from the elements' crystals and molecules, whose runs had their own cutoff and k-meshes, with no correction. The electrons' responses are plain r²SCAN's. The spectrum is of independent electrons on a finer mesh, with the empty bands raised by HSE06's shift. Tauc's line is fitted where α is 30,000 to 200,000 per cm, and no gap is given where it ends well below the cells' lowest transitions. The index is at 633 nm, from ε∞ in a finite field, with that spectrum's dispersion.", "check_against_measurements": {"summary": "Against measurements on dense films and bulk glasses of oxides and oxynitrides, this method's mean error, and its root-mean-square error in a change, were: density 1% low and 5% (45 cases); Young's modulus 18% low and 21% (29 cases); index 1% high and 3% (34 cases); dielectric constant κ 3% low and 37% (76 cases); Tauc gap 13% low and 23% (31 cases, and 1 with no value). Over amorphous materials of all sorts, they were 1% high and 2% for 50 bond lengths, and 1% high and 13% for 53 coordination numbers. No formation energy or thermal conductivity was compared.", "properties": {"density": {"bar": "met", "least_change_taken_as_resolved": "12%"}, "Young's modulus": {"bar": "missed, with an error in a change of 21% (23% among films), against a bar of 11% and 64% for predicting no change", "least_change_taken_as_resolved": "26%"}, "refractive index": {"bar": "missed, with an error in a change of 4.1% among films, against a bar of 3.5% and 19% for predicting no change", "least_change_taken_as_resolved": "7%"}, "dielectric constant κ": {"bar": "missed, with an error in a change of 37% (45% among films), against a bar of 15% and 90% for predicting no change", "least_change_taken_as_resolved": "57%"}, "mean bond length": {"bar": "missed, with an error in a change of 2.7% among films, against a bar of 2% and 22% for predicting no change", "least_change_taken_as_resolved": "4%"}, "mean coordination number": {"bar": "missed, with an error in a change of 13% (15% among films), against a bar of 10% and 69% for predicting no change", "least_change_taken_as_resolved": "17%"}}}, "atoms_in_the_cell": {"Ge": 10, "In": 8, "O": 60, "Sn": 10, "Zn": 8}, "density_g_per_cm3": 5.879, "youngs_modulus_gpa": 99.573, "mean_coordination": 4.972, "mean_bond_length_angstrom": 1.996, "formation_energy_ev_per_atom": -1.721, "bulk_modulus_gpa": 89.777, "shear_modulus_gpa": 37.856, "failures": [], "structure_from_the_learned_potential": {"cubic_cell_side_angstrom": 10.708, "positions_angstrom": {"Ge": [[3.97, 5.502, 3.17], [2.325, 1.909, 0.059], [4.203, 6.29, 10.695], [9.801, 9.769, 1.504], [8.364, 8.109, 6.174], [8.79, 3.433, 6.352], [8.343, 3.772, 1.55], [0.157, 7.492, 3.452], [1.537, 0.357, 8.253], [7.842, 4.095, 9.47]], "In": [[9.737, 8.834, 9.149], [1.028, 7.148, 0.433], [6.587, 7.195, 8.892], [3.074, 1.888, 3.304], [7.868, 6.885, 1.189], [2.861, 4.305, 8.043], [0.835, 4.339, 2.644], [7.071, 0.631, 1.149]], "O": [[0.389, 8.365, 4.936], [3.547, 5.816, 1.506], [9.204, 2.051, 5.174], [9.758, 3.074, 2.43], [7.392, 4.084, 5.387], [3.958, 7.126, 3.884], [8.603, 10.257, 0.319], [8.335, 7.499, 9.995], [4.096, 4.877, 9.682], [6.628, 5.146, 8.592], [5.519, 0.468, 7.165], [6.831, 8.177, 7.071], [3.246, 1.115, 1.339], [2.037, 6.104, 7.142], [8.279, 5.256, 2.628], [2.603, 0.469, 6.715], [9.461, 8.161, 2.367], [0.582, 7.261, 8.967], [2.886, 10.412, 3.804], [8.43, 7.088, 4.795], [8.953, 4.407, 8.053], [9.084, 3.253, 10.604], [4.964, 3.315, 7.515], [2.728, 3.167, 6.314], [7.091, 2.562, 2.061], [5.672, 7.208, 0.05], [1.149, 0.916, 9.912], [8.172, 2.0, 7.324], [0.425, 0.097, 2.135], [3.802, 9.061, 1.289], [5.567, 4.722, 3.297], [0.908, 4.355, 8.754], [0.235, 5.845, 3.867], [7.386, 4.887, 0.35], [5.919, 0.068, 10.118], [8.491, 9.783, 5.6], [4.539, 7.403, 8.02], [5.59, 9.128, 4.753], [8.698, 0.147, 2.855], [0.144, 9.039, 0.196], [4.764, 1.942, 4.556], [0.02, 5.477, 0.965], [0.356, 1.651, 7.481], [1.544, 3.215, 0.871], [6.813, 2.561, 9.634], [2.983, 8.522, 6.289], [9.423, 7.379, 7.349], [6.505, 7.385, 2.709], [0.414, 9.781, 7.615], [1.134, 2.463, 3.885], [8.516, 10.343, 8.242], [0.225, 0.298, 5.091], [6.036, 10.374, 2.617], [2.881, 4.181, 3.434], [5.703, 6.111, 5.636], [10.345, 4.307, 6.062], [1.464, 7.952, 2.35], [2.86, 7.26, 10.132], [2.751, 9.74, 8.972], [3.343, 2.285, 9.372]], "Sn": [[4.182, 1.77, 6.494], [9.605, 0.486, 6.673], [6.903, 0.822, 8.501], [2.486, 7.831, 8.195], [4.918, 7.886, 6.106], [1.76, 9.769, 5.319], [4.927, 8.701, 2.873], [10.184, 1.371, 3.479], [0.015, 5.725, 7.582], [7.035, 5.897, 4.093]], "Zn": [[6.058, 4.671, 6.821], [0.167, 3.956, 10.416], [4.18, 9.945, 10.318], [0.937, 2.767, 5.908], [7.3, 10.095, 4.086], [2.148, 9.827, 2.017], [5.037, 3.206, 9.546], [6.206, 2.909, 3.772]]}}, "structure_relaxed_by_dft": {"cubic_cell_side_angstrom": 10.682, "positions_angstrom": {"Ge": [[3.953, 5.507, 3.196], [2.31, 1.885, 0.054], [4.2, 6.275, 0.006], [9.773, 9.757, 1.499], [8.351, 8.104, 6.155], [8.771, 3.423, 6.328], [8.323, 3.783, 1.553], [0.117, 7.469, 3.462], [1.542, 0.359, 8.231], [7.821, 4.08, 9.452]], "In": [[9.717, 8.812, 9.136], [1.048, 7.126, 0.463], [6.573, 7.174, 8.85], [3.09, 1.882, 3.291], [7.804, 6.894, 1.179], [2.872, 4.3, 8.028], [0.845, 4.328, 2.642], [7.056, 0.659, 1.124]], "O": [[0.362, 8.337, 4.956], [3.516, 5.862, 1.537], [9.164, 2.035, 5.147], [9.735, 3.083, 2.442], [7.369, 4.07, 5.351], [3.939, 7.131, 3.932], [8.58, 10.23, 0.294], [8.317, 7.469, 9.962], [4.074, 4.831, 9.711], [6.598, 5.122, 8.575], [5.503, 0.436, 7.143], [6.808, 8.174, 7.043], [3.25, 1.093, 1.33], [2.036, 6.085, 7.105], [8.26, 5.278, 2.619], [2.597, 0.467, 6.681], [9.413, 8.153, 2.367], [0.58, 7.229, 8.951], [2.922, 10.349, 3.781], [8.424, 7.077, 4.775], [8.929, 4.406, 8.025], [9.066, 3.245, 10.583], [4.978, 3.274, 7.513], [2.745, 3.169, 6.297], [7.07, 2.57, 2.069], [5.669, 7.202, 0.046], [1.121, 0.895, 9.894], [8.144, 1.996, 7.307], [0.43, 0.123, 2.116], [3.775, 9.01, 1.275], [5.55, 4.72, 3.284], [0.915, 4.33, 8.721], [0.223, 5.817, 3.869], [7.351, 4.879, 0.353], [5.904, 0.048, 10.08], [8.475, 9.775, 5.571], [4.52, 7.355, 7.991], [5.575, 9.144, 4.758], [8.679, 0.154, 2.828], [0.157, 9.01, 0.207], [4.772, 1.929, 4.546], [0.021, 5.459, 0.967], [0.358, 1.65, 7.456], [1.553, 3.203, 0.876], [6.808, 2.529, 9.624], [2.969, 8.504, 6.278], [9.394, 7.355, 7.336], [6.451, 7.393, 2.714], [0.425, 9.748, 7.588], [1.152, 2.443, 3.875], [8.501, 10.301, 8.205], [0.226, 0.292, 5.061], [6.017, 10.37, 2.584], [2.877, 4.169, 3.444], [5.703, 6.103, 5.627], [10.328, 4.3, 6.034], [1.448, 7.941, 2.383], [2.857, 7.233, 10.098], [2.758, 9.721, 8.941], [3.323, 2.248, 9.328]], "Sn": [[4.18, 1.753, 6.475], [9.586, 0.487, 6.648], [6.89, 0.804, 8.469], [2.474, 7.81, 8.175], [4.896, 7.868, 6.08], [1.754, 9.733, 5.288], [4.873, 8.733, 2.892], [10.161, 1.378, 3.464], [0.017, 5.707, 7.557], [7.017, 5.9, 4.075]], "Zn": [[6.036, 4.648, 6.797], [0.172, 3.941, 10.386], [4.175, 9.902, 10.296], [0.956, 2.774, 5.884], [7.279, 10.07, 4.056], [2.129, 9.812, 1.979], [5.028, 3.173, 9.547], [6.231, 2.916, 3.808]]}}, "run_times": ["melt and quench on the learned potential PET-MAD-S 1.6 (with VASP's single points, to correct its pressure), 6 runs (96 to 104 atoms): 2,144 to 7,072 s each on 16 vCPUs (AMD EPYC, Intel Xeon).", "r²SCAN+rVV10 relaxation in VASP, 6 runs (96 to 104 atoms): 883 to 3,405 s each on 16 vCPUs (AMD EPYC, Intel Xeon).", "r²SCAN response to a field in VASP, 4 runs (99 to 104 atoms): 2,911 to 3,251 s each on 16 vCPUs (AMD EPYC).", "r²SCAN+rVV10 force constants in VASP, 4 runs (99 to 104 atoms): 1,617 to 2,620 s each on 16 vCPUs (AMD EPYC).", "r²SCAN+rVV10 elastic constants in VASP, 6 runs (96 to 104 atoms): 3,205 to 4,403 s each on 16 vCPUs (AMD EPYC, Intel Xeon).", "HSE06 levels in VASP, 4 runs (99 to 104 atoms): 263 to 416 s each on 16 vCPUs (AMD EPYC).", "r²SCAN optical spectrum in VASP, 4 runs (99 to 104 atoms): 1,084 to 3,546 s each on 16 vCPUs (AMD EPYC, Intel Xeon)."]}